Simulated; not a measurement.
{"formula": "CaTeO4", "space_group": "I4_1/a", "property": "elastic stiffness", "method": {"name": "r²SCAN, from the stresses under strains of about 1% with the atoms relaxed, at 0 K", "program": "dft", "known_error": "In our tests of r²SCAN on semiconductors and insulators without moments, the bulk modulus was typically 6% from the measured one (167 crystals), and the shear modulus 4%, mostly too high (57)."}, "notes": ["The constants are the independent ones, in Voigt's notation, with x along a and y in the plane of a and b.", "The first three moduli are a polycrystal's, as Hill's means of Reuss's and Voigt's bounds, and they give the sound speeds and the Debye temperature. The hydrostatic bulk modulus is a single crystal's, in the limit of zero pressure. The minimum conductivity is Cahill's estimate of what vibrations alone would carry in the same solid fully disordered, at high temperature, and isn't the crystal's.", "An elastically stable crystal can still have unstable vibrations.", "The values leave out spin–orbit coupling.", "The remaining notes are on the crystal's structure and ground state.", "The gap in r²SCAN is typically 20 to 30% too narrow, by our tests."], "values": {"bulk_modulus_GPa": 86.4, "shear_modulus_GPa": 41.2, "young_modulus_GPa": 107, "poisson_ratio": 0.29, "elastically_stable": true, "elastic_constants_GPa": {"C11": 164, "C12": 73.0, "C13": 45.4, "C33": 133, "C44": 33.5, "C66": 50.7, "C16": -18.4}, "density_g_per_cm3": 4.87, "hydrostatic_bulk_modulus_GPa": 85.2, "bulk_modulus_bounds_GPa": [85.2, 87.5], "shear_modulus_bounds_GPa": [39.1, 43.3], "universal_anisotropy_index": 0.57, "bulk_over_shear_modulus": 2.1, "young_moduli_along_x_y_z_GPa": [113, 113, 115], "linear_compressibilities_along_x_y_z_per_TPa": [3.19, 3.19, 5.36], "longitudinal_sound_speed_km_per_s": 5.39, "transverse_sound_speed_km_per_s": 2.91, "mean_sound_speed_km_per_s": 3.25, "debye_temperature_K": 409, "minimum_lattice_thermal_conductivity_W_per_m_K": 1.1}, "structure": {"origin_choice": 2, "cell": {"a": 5.262, "c": 11.422}, "sites": [["Ca", "4a", 0, 0.25, 0.125], ["Te", "4b", 0, 0.25, 0.625], ["O", "16f", 0.165, 0.0056, 0.7098]], "relaxed_in": "r²SCAN", "starting_structure": "a calculated one from the Open Quantum Materials Database"}, "ground_state": {"method": "r²SCAN", "program": "dft", "energy_above_hull_meV_per_atom": 56, "magnetic_order": "none"}, "notes_on_the_results": {"notes": ["The remaining notes are on the crystal's structure and ground state.", "The crystal lies 56 meV per atom above another structure of this formula, one from the Materials Project in space group Pbcn."]}, "run_times": {"this_property": ["r²SCAN relaxation in a fixed cell for the elastic constants, 5 runs (12 atoms, 128 k-points): from 6 s (1 step) to 32 s (5 steps) on 16 vCPUs (Intel Xeon), summing to 87 s."]}}